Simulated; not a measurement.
{"formula": "In2Ta3Cl9", "space_group": "C2/m", "property": "band gap under pressure", "method": {"name": "r²SCAN+rVV10, from cells of slightly less and more volume with the shape and atoms relaxed, at 0 K", "program": "dft", "known_error": "In our tests of r²SCAN on nine mostly stiff crystals without moments, the gap's dE/d ln V was on average 1.0 eV from the measured one and its dE/dP 7 meV per GPa, though a soft crystal's error per GPa can be many times that."}, "notes": ["The slopes leave out spin–orbit coupling, which can change them.", "The remaining notes are on the crystal's structure and ground state.", "The gap of a halide in r²SCAN+rVV10 is typically 25 to 35% too narrow, by our tests.", "With spin–orbit coupling a gap in r²SCAN+rVV10 is usually too narrow, so it needn't be nearer the real one than the gap without."], "caution": "Some of these results are doubtful; see the notes after them.", "values": {"gap_slope_with_pressure_meV_per_GPa": -39.3, "gap_slope_with_log_volume_eV": 0.81, "least_direct_gap_slope_with_log_volume_eV": 0.88, "hydrostatic_bulk_modulus_GPa": 20.7}, "structure": {"cell": {"a": 11.067, "b": 14.834, "c": 9.483, "beta": 117.2}, "sites": [["In", "8j", 0.1007, 0.1477, 0.34], ["Ta", "4i", 0.3992, 0, 0.1345], ["Ta", "8j", 0.1274, 0.4035, 0.1417], ["Cl", "4g", 0, 0.2686, 0], ["Cl", "4i", 0.1908, 0, 0.6609], ["Cl", "4i", 0.2698, 0, 0.3022], ["Cl", "8j", 0.033, 0.3838, 0.3294], ["Cl", "8j", 0.2096, 0.2218, 0.6745], ["Cl", "8j", 0.2288, 0.1163, 0.9908]], "relaxed_in": "r²SCAN+rVV10", "starting_structure": "a calculated one from the Materials Project"}, "ground_state": {"method": "r²SCAN+rVV10", "program": "dft", "energy_above_hull_meV_per_atom": 0, "band_gap_eV": 1.27, "band_gap_with_spin_orbit_eV": 1.15, "magnetic_order": "none"}, "notes_on_the_results": {"notes": ["With 2% less and more volume (steps of 0.02 in ln V), and the shape and atoms relaxed, the pressure changes by +0.46 and −0.37 GPa, which is a bulk modulus of 20.7 GPa. Each 1% of volume changes a by 0.39%, b by 0.25% and c by 0.25%, and the angles too.", "The r²SCAN+rVV10 gap changes by −16 meV when squeezed and by +16 meV when stretched, so dE/d ln V is 0.81 eV and dE/dP is −39.3 meV per GPa.", "The least direct gap changes by −18 meV when squeezed and by +17 meV when stretched, so its dE/d ln V is 0.88 eV and its dE/dP is −42.5 meV per GPa.", "A slope of under 1 eV in the volume is within the method's error, so even its sign is unsure."]}, "run_times": {"this_property": ["r²SCAN+rVV10 relaxation in a fixed cell, 9 runs (28 atoms, 60 k-points): from 21 s (3 steps) to 97 s (5 steps) on 16 vCPUs, summing to 7.8 min.", "r²SCAN+rVV10 single point with band energies, 3 runs (28 atoms, 16 k-points, bands at 41 k-points): 11 to 32 s each on 16 vCPUs, summing to 54 s.", "Together these used 2.3 vCPU-hours."]}}